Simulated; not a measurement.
{"formula": "Ta4MoC4", "space_group": "I4/m", "property": "surface energy and work function", "of": {"face": "(1 0 1)", "termination": "Ta, with C at 0.35 Å and Ta at 0.75 Å beneath it as cut"}, "method": {"name": "r²SCAN on a slab", "program": "dft", "known_error": "In our r²SCAN tests, work functions were 0.2 eV too low on average and up to 0.7 (37 faces of 16 crystals), and five elements' mean surface energies within 21% of measurement; compounds' are untested."}, "notes": ["The surface stress is rough: in our test on one face of a metal, it went from 0.8 to 1.9 N/m with the mesh and the thickness.", "The cut breaks 31.5 Ta–Ta (3.07 to 3.18 Å), 21.0 Ta–C (2.22 to 2.23 Å) and 14.0 Ta–Mo (3.16 Å) bonds per nm², for the two new faces together.", "The slab is bare and stoichiometric. A learned potential (PET-OMat) chose its cut and starting positions, from which r²SCAN relaxed it. A reconstruction may have been missed, and no other thickness was tried.", "The values leave out spin–orbit coupling."], "values": {"surface_energy_J_per_m2": 3.14, "work_function_eV": 3.44, "tensile_surface_stress_averaged_over_directions_N_per_m": 0.9, "outer_atoms_move_out_from_slab_middle_A": {"Ta": -0.19}}, "structure": {"cell": {"a": 6.94, "c": 4.446}, "sites": [["Ta", "8h", 0.1938, 0.3929, 0], ["Mo", "2a", 0, 0, 0], ["C", "8h", 0.0986, 0.6996, 0]], "relaxed_in": "r²SCAN", "starting_structure": "a calculated one from the Alexandria database", "slab": {"atoms": 27, "thickness_A": 11.2, "surface_cell": {"a": 5.39, "b": 5.39, "gamma": 80.2}}}, "ground_state": {"method": "r²SCAN", "program": "dft", "energy_above_hull_meV_per_atom": 0, "magnetic_order": "none"}, "run_times": {"this_property": ["The learned potential PET-OMat, first guess at the structure, which DFT may not use (9 atoms): 10 s on 4 vCPUs (AMD EPYC).", "The learned potential PET-OMat, screening and relaxations of candidate slabs, 3 runs (at most 112 atoms): from 47 s (1 face) to 2.1 min (14 faces) on 16 vCPUs (AMD EPYC), summing to 3.8 min.", "r²SCAN relaxation in a fixed cell (45 atoms, 36 k-points, cell with vacuum, 5 steps): 67 s on 4 vCPUs (Intel Xeon 6975P-C).", "r²SCAN single point, 2 runs: 90 s (45 atoms, 64 k-points, cell with vacuum) and 1.7 min (9 atoms, 1,920 k-points) on 4 vCPUs (Intel Xeon).", "r²SCAN relaxation in a fixed cell, 3 runs (cell with vacuum, 7 steps): from 38 s (27 atoms, 81 k-points) to 74 s (54 atoms, 35 k-points) on 16 vCPUs (AMD EPYC), summing to 2.5 min.", "r²SCAN single point, 6 runs: from 21 s (9 atoms, 2,178 k-points) to 75 s (54 atoms, 77 k-points, cell with vacuum) on 16 vCPUs, summing to 4.3 min.", "Together these used 3.1 vCPU-hours.", "These runs were for 4 cuts of its faces together."]}}